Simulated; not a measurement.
{"formula": "Y2ScZrAs4", "space_group": "P2/m", "property": "electric field gradients and quadrupole couplings", "method": {"name": "r²SCAN", "program": "dft", "known_error": "In our tests on 74 crystals, 83 quadrupole couplings of various elements lay typically 10% from the measured ones, and within 25% four times in five, though small ones can be far off."}, "notes": ["The gradients are for atoms at rest. Vzz is the tensor's principal value of largest size. A coupling is the size of eQVzz/h, for the isotope's tabulated quadrupole moment Q (Stone, IAEA, INDC(NDS)-0833, 2021). A site's number counts its element's sites in the structure's order."], "caution": "Some of these results are doubtful; see the notes after them.", "structure": {"cell": {"a": 6.895, "b": 3.979, "c": 6.907, "beta": 109.34}, "sites": [["Y", "1a", 0, 0, 0], ["Y", "1e", 0.5, 0.5, 0], ["Sc", "1f", 0, 0.5, 0.5], ["Zr", "1g", 0.5, 0, 0.5], ["As", "2m", 0.2451, 0, 0.7346], ["As", "2n", 0.2548, 0.5, 0.2648]], "relaxed_in": "r²SCAN", "starting_structure": "a calculated one from the Alexandria database"}, "values": {"sites": {"Y1": {"Vzz_1e21_V_per_m2": 0.57, "asymmetry": 0.45}, "Y2": {"Vzz_1e21_V_per_m2": 0.59, "asymmetry": 0.53}, "Sc": {"Vzz_1e21_V_per_m2": 0.38, "asymmetry": 0.79, "isotope": "45Sc", "quadrupole_coupling_size_MHz": 2.02, "highest_NQR_line_MHz": 0.403}, "Zr": {"Vzz_1e21_V_per_m2": 1.07, "asymmetry": 0.33, "isotope": "91Zr", "quadrupole_coupling_size_MHz": 4.57, "highest_NQR_line_MHz": 1.34}, "As1": {"Vzz_1e21_V_per_m2": -0.08, "asymmetry": 0.97, "Vzz_axis": "at 56° to its shortest bond (to Sc)", "isotope": "75As", "quadrupole_coupling_size_MHz": 0.601, "highest_NQR_line_MHz": 0.344}, "As2": {"Vzz_1e21_V_per_m2": 0.35, "asymmetry": 0.78, "Vzz_axis": "along b", "isotope": "75As", "quadrupole_coupling_size_MHz": 2.61, "highest_NQR_line_MHz": 1.43}}}, "ground_state": {"method": "r²SCAN", "program": "dft", "energy_above_hull_meV_per_atom": 11, "magnetic_order": "none"}, "notes_on_the_results": {"notes": ["At As1, a coarser mesh of k-points changes the gradient by 30%.", "At As2, a coarser mesh of k-points changes the gradient by 6%.", "By Löwdin's projections, As1's p orbital along the axis of Vzz holds 1.36 electrons, and the two across it 1.36 each on average; As2's p orbital along the axis of Vzz holds 1.34 electrons, and the two across it 1.35 each on average. These counts move charge from anions to cations, so they compare only between sites with like neighbours, and to about 0.03 electron. In our tests an imbalance of under 0.2 electron followed the gradient poorly.", "At Y1, Y2, Sc and Zr, a coarser mesh of k-points may change the gradient by up to a quarter, or by 0.04 × 10²¹ V/m² where it is small.", "Where the asymmetry is near 1, Vzz's sign and axis say little."]}, "run_times": {"this_property": ["r²SCAN single point with electric field gradients, 2 runs (8 atoms): 18 s (1,008 k-points) and 33 s (2,304 k-points) on 16 vCPUs (AMD EPYC).", "r²SCAN single point (8 atoms, 490 k-points): 13 s on 16 vCPUs (AMD EPYC).", "Together these used 17 vCPU-minutes."]}}